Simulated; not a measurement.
{"material": "amorphous SiO₂/largely crystalline HfO₂ with an oxide layer of 75% U and 25% B", "family": "dipole layers between amorphous silica and largely crystalline hafnia", "design": {"dopant": "U", "codopant": "B", "share": 25}, "added_cations_1e14_per_cm2": {"B": 1.81, "U": 5.44}, "method": "Learned potentials made this structure. NEP89 quenched the two films, and PET-MAD relaxed them, and then, with every mass set to 25 u, melted the middle of the stack at 5000 K, held it at 3200 K for 4.5 ps, cooled it to 1400 K in 9 ps and then to 100 K, and relaxed it. r²SCAN at 500 eV (PAW, Γ point, dipole correction) then relaxed it for up to 12 steps, towards 0.12 eV/Å. Atoms tagged 0 stayed where the potentials put them, and those tagged 2 moved as one body. The undoped stacks' and crystalline oxides' values were calculated beforehand in the DFT code, with the same PAW files. A threshold shift is the vacuum step of a blank, which is the same stack with a layer of HfO₂, less this stack's.", "check_against_measurements": "This method missed its check: for six elements, differences between mean shifts were 0.32 V off, where 0.25 was allowed and predicting no change gives 0.44. That supports a large change's direction, and not its size. The other quantities are unchecked. No measured shift was compared for B. No measured shift was compared for U.", "limits": "There is no silicon channel, gate metal or fixed charge, and the layer was put at the interface by hand. The potentials have no explicit long-range electrostatics. PET-MAD's energies favour large dipoles more than r²SCAN's do, so it probably exaggerates differences between layers. The slab's free faces can set its gap. The melt's height is fixed by an assumed volume for each oxide, which the added thickness mostly repeats.", "note": "This is one small glass. Its step scatters from glass to glass by 0.6 to 1.2 V, depending on the layer, so only the mean of many is a prediction. A state's shares are as the DFT code divides it among the atoms, and another division would give other shares.", "zero_of_the_shifts": "The blank only adds HfO₂ to HfO₂, which should shift nothing, yet its vacuum step lies 0.26 ± 0.05 V from that of the stack with no layer, for an unknown cause. So the zero of these shifts is unsure by about that much, and those from the blank were mostly more negative than the measured ones.", "threshold_shift_of_all_cells_V": {"mean": -0.336, "standard_error": 0.064, "cells": 117, "mean_from_the_stack_with_no_layer": -0.076}, "r2SCAN": {"vacuum_step_hafnia_less_silica_eV": -1.95, "slab_gap_eV": 1.779, "highest_filled_state_shares": {"O": 0.76, "Si": 0.01, "Hf": 0.02, "B": 0.0, "U": 0.21}, "lowest_empty_state_shares": {"O": 0.09, "Si": 0.0, "Hf": 0.0, "B": 0.0, "U": 0.91}, "threshold_shift_V": 0.044, "largest_force_left_eV_per_angstrom": 0.103, "dopants": {"B": {"effective_coordination_number": 2.97, "oxygen_bond_angstrom": 1.364, "share_of_its_oxygens_on_Si": 0.5, "share_of_its_oxygens_on_Hf": 0.5}, "U": {"effective_coordination_number": 4.14, "oxygen_bond_angstrom": 1.986, "share_of_its_oxygens_on_Si": 0.16, "share_of_its_oxygens_on_Hf": 0.52}}, "Si_O_Si_bridges": 44, "oxygens_on_one_Si": 8, "O_O_bonds": 0}, "structure_from_the_learned_potentials": {"cell_angstrom": [10.5, 10.5, 30.0], "elements": "O O O O O Si O Si O O O O Si O Si O Si O Si O O O O Si O Si Si Si O Si O O O Si O Si Si O Si Si O O Si O O Si O Si O O O O O O O Si Si O O O O Si O O O O O O Si O O Si O Hf O O O O Hf Hf O O Hf O O Hf O O Hf O Hf O O O O O Hf O Hf O O O O O O O Hf O O O Hf Hf Hf O O Hf O Hf Hf O O O Hf Hf Hf O O O O O O Hf Hf Hf O O Hf O O O O O O Hf O O O B O O B O U O O O O U O O O O U O O O U U U O O O O", "tags": "00010111010101100110000000010110111000000010110111001100010111111011110112222121121122112121222212112222122121122112121222111122211211121111121211111111111111111111111111111", "positions_angstrom": [[1.98, 3.914, 7.87], [7.871, 2.614, 7.988], [5.545, 5.747, 6.492], [5.997, 8.18, 10.482], [4.013, 0.08, 5.912], [4.623, 2.361, 11.504], [3.804, 4.914, 10.73], [9.361, 5.324, 10.802], [9.98, 6.447, 5.11], [8.437, 4.181, 10.108], [4.756, 4.007, 8.26], [3.326, 2.608, 19.101], [0.583, 4.335, 8.6], [7.204, 10.077, 9.394], [2.815, 9.386, 11.942], [0.914, 9.46, 8.85], [7.845, 2.907, 6.373], [3.848, 3.359, 12.534], [2.747, 0.751, 9.776], [8.814, 4.104, 5.852], [8.344, 1.584, 5.538], [6.611, 7.559, 8.169], [1.002, 4.284, 5.456], [5.262, 9.753, 6.528], [1.362, 9.98, 6.336], [8.335, 0.04, 6.06], [10.143, 5.045, 5.951], [0.541, 9.843, 10.392], [5.351, 8.254, 5.904], [5.084, 8.94, 15.149], [7.505, 10.48, 12.111], [2.798, 0.661, 8.164], [8.276, 6.605, 10.888], [8.124, 0.087, 10.631], [5.268, 1.211, 12.392], [9.176, 7.733, 5.749], [5.084, 4.227, 6.69], [10.095, 8.07, 7.045], [2.203, 3.553, 6.282], [0.196, 9.522, 7.401], [6.27, 3.27, 6.122], [4.989, 9.603, 8.115], [6.418, 0.422, 13.225], [9.394, 0.018, 7.315], [8.53, 1.609, 10.335], [5.081, 4.416, 9.804], [2.123, 1.965, 5.977], [4.493, 6.966, 13.074], [9.477, 9.716, 10.648], [9.291, 2.73, 14.895], [6.756, 10.362, 6.399], [8.835, 9.25, 5.131], [1.731, 2.379, 21.106], [3.682, 8.095, 12.28], [10.26, 2.956, 8.772], [2.582, 0.539, 6.564], [6.294, 7.138, 6.622], [3.556, 2.007, 10.336], [7.734, 7.048, 5.941], [4.623, 7.446, 14.626], [6.107, 5.638, 9.853], [6.63, 6.736, 10.917], [5.933, 6.593, 12.387], [3.593, 5.613, 13.046], [1.223, 0.836, 10.395], [10.331, 5.324, 7.553], [5.729, 3.163, 10.621], [0.311, 5.238, 9.963], [8.746, 2.817, 9.322], [5.716, 9.593, 13.81], [3.7, 4.014, 5.874], [6.16, 8.885, 9.042], [5.293, 2.378, 21.097], [1.806, 7.38, 23.362], [5.303, 0.697, 24.89], [0.055, 1.01, 23.063], [5.302, 3.504, 24.828], [10.305, 7.922, 19.019], [8.806, 2.13, 23.357], [1.802, 1.188, 19.325], [7.035, 7.451, 19.257], [1.803, 0.697, 24.885], [8.952, 6.463, 19.383], [5.307, 10.174, 20.834], [5.307, 8.757, 24.836], [5.307, 7.381, 23.366], [7.594, 6.466, 14.829], [1.435, 2.262, 14.355], [3.556, 10.045, 24.461], [10.469, 2.634, 19.24], [0.057, 10.047, 24.459], [5.42, 6.07, 17.337], [3.555, 1.011, 23.07], [8.806, 5.944, 24.887], [5.301, 5.943, 24.89], [7.06, 8.789, 22.885], [7.042, 7.003, 16.6], [0.055, 6.263, 23.068], [7.076, 3.679, 20.819], [0.008, 0.05, 19.064], [1.804, 5.943, 24.883], [3.555, 6.264, 23.067], [1.802, 3.504, 24.822], [7.055, 6.265, 23.074], [3.551, 5.129, 18.969], [3.549, 3.533, 22.872], [0.053, 4.793, 24.452], [1.535, 1.792, 16.964], [0.055, 8.784, 22.882], [7.304, 2.439, 19.211], [0.234, 3.936, 20.891], [3.551, 4.794, 24.454], [5.304, 2.129, 23.361], [3.549, 0.116, 19.089], [9.792, 5.067, 12.319], [7.057, 10.047, 24.466], [5.779, 0.961, 17.364], [1.804, 2.129, 23.354], [8.81, 1.025, 19.657], [1.809, 8.755, 24.831], [8.804, 3.505, 24.826], [0.05, 3.535, 22.869], [5.073, 6.539, 19.292], [7.059, 8.906, 20.764], [0.159, 8.983, 20.762], [1.794, 9.339, 17.552], [7.053, 3.538, 22.875], [7.056, 1.014, 23.076], [8.807, 8.756, 24.839], [8.682, 4.894, 20.713], [5.312, 7.655, 21.234], [7.054, 4.794, 24.459], [3.528, 3.913, 20.672], [3.489, 9.022, 20.725], [3.872, 2.516, 15.731], [8.81, 0.698, 24.887], [0.525, 3.359, 15.782], [1.873, 4.926, 21.086], [1.787, 10.266, 20.799], [7.199, 10.331, 19.267], [8.81, 2.342, 21.269], [3.564, 8.787, 22.88], [9.584, 3.511, 17.248], [8.807, 7.383, 23.367], [6.105, 8.768, 16.356], [8.83, 7.614, 21.211], [8.886, 10.111, 21.068], [3.71, 4.644, 12.096], [2.745, 10.453, 13.177], [5.437, 3.387, 17.876], [10.152, 3.746, 18.426], [3.75, 7.925, 19.149], [3.864, 4.006, 17.138], [0.72, 10.073, 15.322], [3.806, 9.876, 15.645], [7.018, 3.763, 15.712], [1.787, 7.802, 21.277], [2.48, 0.82, 15.135], [2.135, 4.558, 16.468], [3.444, 9.988, 10.548], [8.892, 8.598, 16.651], [10.207, 5.152, 15.035], [0.078, 9.167, 17.079], [7.003, 1.215, 14.501], [5.472, 4.919, 20.624], [8.706, 0.866, 17.205], [5.378, 1.108, 19.195], [8.575, 4.78, 14.049], [7.694, 2.158, 16.29], [1.296, 8.942, 11.503], [10.496, 4.935, 18.987], [7.251, 4.143, 13.027], [8.395, 5.98, 17.608]]}, "structure_after_r2SCAN": {"cell_angstrom": [10.5, 10.5, 30.0], "elements": "O O O O O Si O Si O O O O Si O Si O Si O Si O O O O Si O Si Si Si O Si O O O Si O Si Si O Si Si O O Si O O Si O Si O O O O O O O Si Si O O O O Si O O O O O O Si O O Si O Hf O O O O Hf Hf O O Hf O O Hf O O Hf O Hf O O O O O Hf O Hf O O O O O O O Hf O O O Hf Hf Hf O O Hf O Hf Hf O O O Hf Hf Hf O O O O O O Hf Hf Hf O O Hf O O O O O O Hf O O O B O O B O U O O O O U O O O O U O O O U U U O O O O", "tags": "00010111010101100110000000010110111000000010110111001100010111111011110112222121121122112121222212112222122121122112121222111122211211121111121211111111111111111111111111111", "positions_angstrom": [[1.98, 3.914, 7.87], [7.871, 2.614, 7.988], [5.545, 5.747, 6.492], [5.994, 8.131, 10.48], [4.013, 0.08, 5.912], [4.784, 2.184, 11.464], [3.84, 4.719, 10.739], [9.353, 5.323, 10.75], [9.98, 6.447, 5.11], [8.438, 4.146, 10.112], [4.756, 4.007, 8.26], [3.547, 2.066, 18.903], [0.583, 4.335, 8.6], [7.224, 10.031, 9.386], [2.886, 9.105, 11.842], [0.914, 9.46, 8.85], [7.845, 2.907, 6.373], [3.98, 3.126, 12.518], [2.827, 0.607, 9.771], [8.814, 4.104, 5.852], [8.344, 1.584, 5.538], [6.611, 7.559, 8.169], [1.002, 4.284, 5.456], [5.262, 9.753, 6.528], [1.362, 9.98, 6.336], [8.335, 0.04, 6.06], [10.143, 5.045, 5.951], [0.6, 9.772, 10.404], [5.351, 8.254, 5.904], [5.283, 8.58, 15.06], [7.629, 10.31, 12.079], [2.798, 0.661, 8.164], [8.29, 6.604, 10.781], [8.19, 0.022, 10.588], [5.41, 1.014, 12.347], [9.176, 7.733, 5.749], [5.084, 4.227, 6.69], [10.095, 8.07, 7.045], [2.203, 3.553, 6.282], [0.196, 9.522, 7.401], [6.27, 3.27, 6.122], [4.989, 9.603, 8.115], [6.498, 0.138, 13.16], [9.394, 0.018, 7.315], [8.562, 1.56, 10.324], [5.129, 4.32, 9.795], [2.123, 1.965, 5.977], [4.529, 6.701, 12.99], [9.538, 9.661, 10.617], [9.439, 2.19, 14.812], [6.756, 10.362, 6.399], [8.835, 9.25, 5.131], [1.983, 1.836, 20.928], [3.688, 7.767, 12.14], [10.26, 2.956, 8.772], [2.582, 0.539, 6.564], [6.294, 7.138, 6.622], [3.737, 1.792, 10.31], [7.734, 7.048, 5.941], [4.684, 7.159, 14.535], [6.109, 5.578, 9.804], [6.648, 6.677, 10.851], [5.982, 6.395, 12.315], [3.638, 5.351, 13.046], [1.345, 0.73, 10.484], [10.331, 5.324, 7.553], [5.83, 3.065, 10.58], [0.316, 5.232, 9.962], [8.75, 2.788, 9.317], [5.805, 9.285, 13.693], [3.7, 4.014, 5.874], [6.149, 8.865, 9.044], [5.519, 1.815, 20.951], [2.028, 6.816, 23.219], [5.526, 0.133, 24.747], [0.278, 0.446, 22.92], [5.525, 2.94, 24.685], [10.55, 7.385, 18.845], [9.029, 1.566, 23.214], [2.02, 0.608, 19.092], [7.258, 6.93, 19.092], [2.026, 0.133, 24.742], [9.195, 5.915, 19.206], [5.52, 9.631, 20.721], [5.529, 8.193, 24.693], [5.529, 6.817, 23.224], [7.689, 5.913, 14.766], [1.618, 1.772, 14.284], [3.779, 9.482, 24.318], [10.665, 2.073, 19.117], [0.28, 9.484, 24.316], [5.61, 5.572, 17.222], [3.777, 0.448, 22.927], [9.028, 5.381, 24.744], [5.523, 5.38, 24.747], [7.282, 8.225, 22.742], [7.24, 6.535, 16.531], [0.278, 5.7, 22.925], [7.31, 3.16, 20.685], [0.164, -0.504, 18.945], [2.026, 5.38, 24.74], [3.777, 5.7, 22.924], [2.024, 2.94, 24.68], [7.277, 5.701, 22.932], [3.773, 4.586, 18.866], [3.771, 2.97, 22.73], [0.275, 4.229, 24.309], [1.635, 1.26, 16.89], [0.277, 8.22, 22.739], [7.52, 1.905, 19.06], [0.465, 3.375, 20.764], [3.774, 4.23, 24.311], [5.526, 1.566, 23.218], [3.789, -0.438, 18.97], [9.739, 5.054, 12.285], [7.279, 9.483, 24.323], [5.956, 0.448, 17.278], [2.026, 1.565, 23.211], [9.008, 0.484, 19.548], [2.031, 8.191, 24.688], [9.026, 2.942, 24.683], [0.273, 2.971, 22.726], [5.291, 6.002, 19.197], [7.291, 8.35, 20.626], [0.368, 8.426, 20.624], [1.958, 9.094, 17.454], [7.276, 2.974, 22.732], [7.278, 0.451, 22.933], [9.029, 8.192, 24.696], [8.898, 4.352, 20.548], [5.547, 7.102, 21.088], [7.276, 4.231, 24.316], [3.717, 3.343, 20.547], [3.686, 8.485, 20.582], [4.031, 1.909, 15.694], [9.032, 0.134, 24.744], [0.678, 2.875, 15.666], [2.089, 4.379, 20.965], [1.982, 9.715, 20.607], [7.404, 9.79, 19.144], [9.015, 1.803, 21.137], [3.786, 8.224, 22.737], [9.75, 2.972, 17.155], [9.029, 6.819, 23.224], [6.375, 8.33, 16.184], [9.053, 7.056, 21.05], [9.087, 9.566, 20.955], [3.773, 4.401, 12.087], [2.938, 10.084, 13.153], [5.67, 2.917, 17.742], [10.358, 3.186, 18.319], [3.964, 7.38, 19.02], [4.085, 3.505, 17.032], [0.905, 9.541, 15.186], [4.037, 9.48, 15.66], [7.207, 3.281, 15.652], [1.999, 7.26, 21.131], [2.64, 0.321, 15.104], [2.344, 4.008, 16.401], [3.485, 9.773, 10.472], [9.124, 7.994, 16.529], [10.398, 4.601, 14.898], [0.247, 8.73, 16.971], [7.09, 0.819, 14.504], [5.687, 4.353, 20.503], [8.907, 0.319, 17.064], [5.598, 0.568, 19.107], [8.712, 4.28, 13.944], [7.874, 1.674, 16.245], [1.33, 8.782, 11.46], [10.729, 4.378, 18.85], [7.386, 3.688, 12.907], [8.572, 5.399, 17.48]]}, "run_times": ["melt and quench of 2 cells with the learned potential PET-MAD, 64 runs (173 atoms): 2,401 to 6,276 s each on 4 vCPUs (AMD EPYC, Intel Xeon).", "r²SCAN relaxation, 126 runs (173 atoms): 574 to 7,458 s each on 16 vCPUs (AMD EPYC, Intel Xeon).", "HSE06 single point, 4 runs (173 atoms): 693 to 2,666 s each on 16 vCPUs (AMD EPYC, Intel Xeon)."]}